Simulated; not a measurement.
{"formula": "C16H18O2", "space_group": "P2_1/c", "property": "electric field gradients and quadrupole couplings", "method": {"name": "r²SCAN+rVV10", "program": "dft", "known_error": "In our tests on 74 crystals, 83 quadrupole couplings of various elements lay typically 10% from the measured ones, and within 25% four times in five, though small ones can be far off."}, "notes": ["The gradients are for atoms at rest. Vzz is the tensor's principal value of largest size. A coupling is the size of eQVzz/h, for the isotope's tabulated quadrupole moment Q (Stone, IAEA, INDC(NDS)-0833, 2021). A site's number counts its element's sites in the structure's order.", "Our tests had no ²H. Where water or a CH₃, NH₃ or NH₄ group turns, a measured coupling is an average, and can be far smaller.", "The remaining notes are on the crystal's structure and ground state.", "In a crystal of molecules, the gap in r²SCAN+rVV10 was typically 35 to 45% narrower than by G₀W₀ in our tests."], "structure": {"cell": {"a": 6.968, "b": 11.552, "c": 9.538, "beta": 127.22}, "sites": [["C", "4e", -0.0102, 0.0061, 0.1963], ["C", "4e", 0.1124, 0.6744, 0.1497], ["C", "4e", 0.1085, 0.1168, 0.45], ["C", "4e", 0.16, 0.0294, 0.3746], ["C", "4e", 0.2295, 0.5647, 0.4064], ["C", "4e", 0.2482, 0.2327, 0.7001], ["C", "4e", 0.2807, 0.6471, 0.3273], ["C", "4e", 0.3946, 0.5345, 0.9853], ["H", "4e", 0.0311, 0.5604, 0.6374], ["H", "4e", 0.0981, 0.2155, 0.705], ["H", "4e", 0.1554, 0.7392, 0.0905], ["H", "4e", 0.2138, 0.1867, 0.128], ["H", "4e", 0.3607, 0.5443, 0.545], ["H", "4e", 0.3765, 0.6164, 0.921], ["H", "4e", 0.4535, 0.6909, 0.4027], ["H", "4e", 0.4143, 0.2413, 0.8329], ["H", "4e", 0.4371, 0.5542, 0.1134], ["O", "4e", 0.2862, 0.1392, 0.6227]], "relaxed_in": "r²SCAN+rVV10", "starting_structure": "a measured one from the Crystallography Open Database"}, "values": {"sites": {"C1": {"Vzz_1e21_V_per_m2": 2.71, "asymmetry": 0.25}, "C2": {"Vzz_1e21_V_per_m2": 1.88, "asymmetry": 0.28}, "C3": {"Vzz_1e21_V_per_m2": -3.45, "asymmetry": 0.22}, "C4": {"Vzz_1e21_V_per_m2": 2.22, "asymmetry": 0.35}, "C5": {"Vzz_1e21_V_per_m2": 2.45, "asymmetry": 0.12}, "C6": {"Vzz_1e21_V_per_m2": 4.41, "asymmetry": 0.07}, "C7": {"Vzz_1e21_V_per_m2": 2.76, "asymmetry": 0.21}, "C8": {"Vzz_1e21_V_per_m2": -0.94, "asymmetry": 0.66}, "H1": {"Vzz_1e21_V_per_m2": 2.86, "asymmetry": 0.07, "isotope": "2H", "quadrupole_coupling_size_MHz": 0.197, "highest_NQR_line_MHz": 0.152}, "H2": {"Vzz_1e21_V_per_m2": 2.68, "asymmetry": 0.07, "isotope": "2H", "quadrupole_coupling_size_MHz": 0.185, "highest_NQR_line_MHz": 0.142}, "H3": {"Vzz_1e21_V_per_m2": 2.89, "asymmetry": 0.09, "isotope": "2H", "quadrupole_coupling_size_MHz": 0.199, "highest_NQR_line_MHz": 0.154}, "H4": {"Vzz_1e21_V_per_m2": 2.7, "asymmetry": 0.08, "isotope": "2H", "quadrupole_coupling_size_MHz": 0.187, "highest_NQR_line_MHz": 0.144}, "H5": {"Vzz_1e21_V_per_m2": 2.86, "asymmetry": 0.07, "isotope": "2H", "quadrupole_coupling_size_MHz": 0.197, "highest_NQR_line_MHz": 0.152}, "H6": {"Vzz_1e21_V_per_m2": 2.75, "asymmetry": 0.03, "isotope": "2H", "quadrupole_coupling_size_MHz": 0.19, "highest_NQR_line_MHz": 0.144}, "H7": {"Vzz_1e21_V_per_m2": 2.89, "asymmetry": 0.06, "isotope": "2H", "quadrupole_coupling_size_MHz": 0.2, "highest_NQR_line_MHz": 0.153}, "H8": {"Vzz_1e21_V_per_m2": 2.81, "asymmetry": 0.08, "isotope": "2H", "quadrupole_coupling_size_MHz": 0.194, "highest_NQR_line_MHz": 0.15}, "H9": {"Vzz_1e21_V_per_m2": 2.73, "asymmetry": 0.02, "isotope": "2H", "quadrupole_coupling_size_MHz": 0.189, "highest_NQR_line_MHz": 0.143}, "O": {"Vzz_1e21_V_per_m2": 17.3, "asymmetry": 0.69, "Vzz_axis": "at 31° to its shortest bond (to C)", "isotope": "17O", "quadrupole_coupling_size_MHz": 10.7, "highest_NQR_line_MHz": 2.98}}}, "ground_state": {"method": "r²SCAN+rVV10", "program": "dft", "energy_above_hull_meV_per_atom": 164, "magnetic_order": "none"}, "notes_on_the_results": {"notes": ["By Löwdin's projections, O's p orbital along the axis of Vzz holds 1.25 electrons, and the two across it 1.73 each on average. These counts move charge from anions to cations, so they compare only between sites with like neighbours, and to about 0.03 electron. In our tests such counts followed large changes of a gradient, but not always those of about 10%.", "The remaining notes are on the crystal's structure and ground state.", "Its volume ends 9% smaller than in the measured structure from which it began. The calculation leaves out thermal and zero-point expansion."]}, "run_times": {"this_property": ["r²SCAN+rVV10 single point with electric field gradients (72 atoms, 60 k-points): 21 s on 16 vCPUs (Intel Xeon).", "r²SCAN+rVV10 single point (72 atoms, 60 k-points): 40 s on 16 vCPUs (Intel Xeon).", "Together these used 16 vCPU-minutes."]}}